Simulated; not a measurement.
{"formula": "MgMnI4", "space_group": "R-3m", "property": "refractive index and optical absorption", "method": {"name": "r²SCAN+U+rVV10 by independent particles, moved to HSE06's gap, without excitons, local fields, phonons or spin–orbit coupling", "program": "dft", "known_error": "We have no test on magnets, and in our tests on 54 other crystals with direct gaps over 1.2 eV, it missed the refractive index measured below the gap by 3% on average."}, "notes": ["In a magnet one shift for all transitions is crude, and those within an ion's own shell, which colour many such crystals, are missing. Local fields would lower the index and the absorption most for light polarised perpendicular to its layers. In our tests on four layered semiconductors, that index less the one within the layers was 0.2 to 0.6 too high, so a large birefringence may be half the real one, and a small one many times too small or of the wrong sign. If p, d or f levels of I form a band edge, spin–orbit coupling mixes them, which can brighten a weak or forbidden transition, though not one that parity forbids, and can shrink the spread between polarisations.", "Spin–orbit coupling, which is left out, narrows the band gap by an estimated 0.31 eV, and may move the onsets by as much. A solar cell's efficiency could be far from this one.", "The onsets share the error of HSE06's gap. We have no test on such magnets, and in our tests on 44 magnetic insulators of 3d metals HSE06 missed the measured gap by 0.7 eV on average.", "Coordinates of k are in the reciprocal axes of the conventional cell.", "The remaining notes are on the crystal's structure and ground state.", "In our tests on five chlorides and bromides, the gap in r²SCAN with a U was up to 1.5 eV too narrow.", "With spin–orbit coupling a gap in r²SCAN+U+rVV10 is usually too narrow, so it needn't be nearer the real one than the gap without.", "r²SCAN+U+rVV10 can choose the wrong magnetic order, or give one to a crystal that really has none."], "caution": "The crystal's structure or ground state is in some doubt; see the notes after the results.", "structure": {"cell": {"a": 4.149, "c": 41.223}, "sites": [["Mg", "3a", 0, 0, 0], ["Mn", "3b", 0, 0, 0.5], ["I", "6c", 0, 0, 0.2071], ["I", "6c", 0, 0, 0.3739]], "relaxed_in": "r²SCAN+U+rVV10 (U = 1.7 eV on Mn)", "starting_structure": "a calculated one, made by putting other elements into a structure from the Materials Project or the Crystallography Open Database and relaxing it with the learned potential PET-OMat"}, "values": {"refractive_index_at_long_wavelengths": 2.09, "electronic_permittivity": 4.38, "refractive_index_at_589_nm": 2.16, "refractive_index_at_589_nm_by_polarisation": {"across c": 2.18, "along c": 2.13}, "birefringence_at_long_wavelengths": 0.044, "birefringence_at_589_nm": 0.053, "abbe_number": 23, "onset_of_direct_absorption_at_1_per_μm_eV": 4.38, "onset_above_band_gap_eV": 1.1, "onset_of_direct_absorption_at_10_per_μm_eV": 4.97, "direct_absorption_at_589_nm_per_μm": 0, "efficiency_of_an_ideal_solar_cell_0.5_μm_thick_by_direct_absorption_percent": 0.0}, "ground_state": {"method": "r²SCAN+U+rVV10", "program": "dft", "energy_above_hull_meV_per_atom": 0, "magnetic_order": "ferromagnetic", "kind_of_order_is_decided_in_this_method": false}, "notes_on_the_results": {"notes": ["Every transition is moved up by 0.63 eV, which makes the least direct gap 4.10 eV, as in HSE06. The band gap in HSE06 is 3.28 eV, and without a phonon or the flip of a spin nothing is absorbed between the two.", "The transition across r²SCAN+U+rVV10's least direct gap, at the zone-boundary point k = (0, 0.5, 1), is forbidden or nearly so: its Kane energy 2|p|²/m is under 0.01 eV. The first transition at that point whose mean Kane energy is 1 eV or more lies 1.00 eV higher.", "Some polarisation reaches 1 per μm at 4.37 eV, and at 4.48 eV all of them do, a spread of 0.11 eV. By axis, it is first reached at 4.37 eV across c and 4.48 eV along c.", "Up to 11 eV, the mean ε₂, smoothed by 0.1 eV, has peaks of 8.7 at 7.3 eV and 8.3 at 8.1 eV.", "The remaining notes are on the crystal's structure and ground state.", "The magnetic order is undecided, since the lowest states are too close to rank with confidence."]}, "run_times": {"this_property": ["HSE06 single point with band energies (6 atoms, 49 k-points, bands at 4 k-points, spin-polarised): 24 s on 16 vCPUs (AMD EPYC).", "PBEsol+U single point (6 atoms, 16 k-points, spin-polarised): 6 s on 4 vCPUs (Intel Xeon).", "HSE06 single point (6 atoms, 49 k-points, spin-polarised): 13 s on 16 vCPUs (AMD EPYC).", "r²SCAN+U+rVV10 single point with independent-particle optics (6 atoms, 200 k-points, 90 bands, k·p interpolation between the k-points, spin-polarised): 82 s on 4 vCPUs (Intel Xeon).", "r²SCAN+U+rVV10 single point with independent-particle optics (6 atoms, 200 k-points, 1 k-point for the optics, 20 empty bands, spin-polarised): 74 s on 4 vCPUs (Intel Xeon).", "Together these used 21 vCPU-minutes."]}}